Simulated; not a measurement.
{"formula": "K2Ga2As2O7", "space_group": "P-3m1", "property": "refractive index and optical absorption", "method": {"name": "r²SCAN by independent particles, moved to HSE06's gap, without excitons, local fields, phonons or spin–orbit coupling", "program": "dft", "known_error": "In our tests on 54 crystals with direct gaps over 1.2 eV, it missed the refractive index measured below the gap by 3% on average, while Abbe numbers were about a quarter too high, and absorption near the edge was often only half the measured."}, "notes": ["Coordinates of k are in the reciprocal axes of the conventional cell.", "The remaining notes are on the crystal's structure and ground state.", "The gap in r²SCAN is typically 20 to 30% too narrow, by our tests."], "values": {"refractive_index_at_long_wavelengths": 1.69, "electronic_permittivity": 2.85, "refractive_index_at_589_nm": 1.71, "refractive_index_at_589_nm_by_polarisation": {"across c": 1.73, "along c": 1.68}, "birefringence_at_long_wavelengths": 0.044, "birefringence_at_589_nm": 0.051, "abbe_number": 36, "onset_of_direct_absorption_at_1_per_μm_eV": 5.6, "onset_above_band_gap_eV": 0.11, "onset_of_direct_absorption_at_10_per_μm_eV": 5.65, "direct_absorption_at_589_nm_per_μm": 0, "efficiency_of_an_ideal_solar_cell_0.5_μm_thick_by_direct_absorption_percent": 0.0}, "structure": {"cell": {"a": 5.552, "c": 8.404}, "sites": [["K", "2d", "1/3", "2/3", 0.4068], ["Ga", "2c", 0, 0, 0.2099], ["As", "2d", "1/3", "2/3", 0.814], ["O", "1a", 0, 0, 0], ["O", "6i", 0.1765, 0.8235, 0.7011]], "relaxed_in": "r²SCAN", "starting_structure": "a guess, made by putting other elements into another crystal's structure, and relaxing or resizing it with learned potentials"}, "ground_state": {"method": "r²SCAN", "program": "dft", "energy_above_hull_meV_per_atom": 0, "magnetic_order": "none"}, "notes_on_the_results": {"notes": ["Every transition is moved up by 0.89 eV, which makes the least direct gap 5.60 eV, as in HSE06. The band gap in HSE06 is 5.49 eV, and without phonons nothing is absorbed between the two.", "The transition across r²SCAN's least direct gap, at a point near k = (0.31, 0.31, 0), is weak: its Kane energy 2|p|²/m is 0.88 eV, as a mean over polarisations (1.3 across c and 0.00 along c). The first transition at that point whose mean Kane energy is 1 eV or more lies 1.43 eV higher. But absorption is strong just above that gap, so the transition across the least direct gap doesn't describe the edge.", "Some polarisation reaches 1 per μm at 5.60 eV, and at 5.69 eV all of them do, a spread of 0.09 eV. By axis, it is first reached at 5.60 eV across c and 5.69 eV along c.", "Up to 13 eV, the mean ε₂, smoothed by 0.1 eV, has 8 peaks, of which the lowest in energy and the most prominent are 2.1 at 5.9 eV, 3.1 at 6.7 eV, 2.2 at 9.1 eV and 2.8 at 10.7 eV.", "The onsets share the error of HSE06's gap. In our tests on crystals other than halides to which it gave 4 to 6 eV, HSE06 missed 14 measured band gaps by 0.4 eV on average, nearly always too narrow, and 28 edges of absorption by as much, either way."]}, "run_times": {"this_property": ["HSE06 single point with band energies (13 atoms, 36 k-points, bands at 5 k-points): 25 s on 16 vCPUs (Intel Xeon).", "r²SCAN single point with independent-particle optics (13 atoms, 100 k-points, 104 bands, k·p interpolation between the k-points): 36 s on 4 vCPUs (Intel Xeon).", "r²SCAN single point with independent-particle optics (13 atoms, 100 k-points, 1 k-point for the optics, 28 empty bands): 8 s on 4 vCPUs (AMD EPYC).", "Together these used 9.6 vCPU-minutes."]}}